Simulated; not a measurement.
{"formula": "Sr4Bi3F17", "space_group": "P1", "property": "electric field gradients and quadrupole couplings", "method": {"name": "r²SCAN", "program": "dft", "known_error": "In our tests on 74 crystals, 83 quadrupole couplings of various elements lay typically 10% from the measured ones, and within 25% four times in five, though small ones can be far off."}, "notes": ["The gradients are for atoms at rest. Vzz is the tensor's principal value of largest size. A coupling is the size of eQVzz/h, for the isotope's tabulated quadrupole moment Q (Stone, IAEA, INDC(NDS)-0833, 2021, and for Bi arXiv:2503.19488). A site's number counts its element's sites in the structure's order. The gradients are calculated with harder PAW data than usual, which can change the gradients at elements other than Bi by about a tenth.", "Spin–orbit coupling is left out, which can move the gradients at and beside Bi. In our tests it moved some heavy elements' by next to nothing, and Bi's in Bi₂Se₃ by over half.", "The remaining notes are on the crystal's structure and ground state.", "Without spin–orbit coupling, the gap in r²SCAN of a compound of Pb, Bi or Po can be far wider than the real one, as it is in PbTe and Bi₂Te₃.", "With spin–orbit coupling a gap in r²SCAN is usually too narrow, so it needn't be nearer the real one than the gap without."], "caution": "Some of these results are doubtful; see the notes after them.", "values": {"sites": {"Sr1": {"Vzz_1e21_V_per_m2": 4.72, "asymmetry": 0.77, "isotope": "87Sr", "quadrupole_coupling_size_MHz": 34.8, "highest_NQR_line_MHz": 5.52}, "Sr2": {"Vzz_1e21_V_per_m2": 1.1, "asymmetry": 0.51, "isotope": "87Sr", "quadrupole_coupling_size_MHz": 8.13, "highest_NQR_line_MHz": 1.33}, "Sr3": {"Vzz_1e21_V_per_m2": 4.04, "asymmetry": 0.95, "isotope": "87Sr", "quadrupole_coupling_size_MHz": 29.8, "highest_NQR_line_MHz": 4.59}, "Sr4": {"Vzz_1e21_V_per_m2": 3.63, "asymmetry": 0.72, "isotope": "87Sr", "quadrupole_coupling_size_MHz": 26.7, "highest_NQR_line_MHz": 4.27}, "Sr5": {"Vzz_1e21_V_per_m2": 4.53, "asymmetry": 0.7, "isotope": "87Sr", "quadrupole_coupling_size_MHz": 33.4, "highest_NQR_line_MHz": 5.34}, "Sr6": {"Vzz_1e21_V_per_m2": 4.64, "asymmetry": 0.33, "isotope": "87Sr", "quadrupole_coupling_size_MHz": 34.2, "highest_NQR_line_MHz": 5.65}, "Sr7": {"Vzz_1e21_V_per_m2": -1.39, "asymmetry": 0.4, "isotope": "87Sr", "quadrupole_coupling_size_MHz": 10.2, "highest_NQR_line_MHz": 1.68}, "Sr8": {"Vzz_1e21_V_per_m2": 4.17, "asymmetry": 0.23, "isotope": "87Sr", "quadrupole_coupling_size_MHz": 30.8, "highest_NQR_line_MHz": 5.11}, "Bi1": {"Vzz_1e21_V_per_m2": 8.58, "asymmetry": 0.91, "Vzz_axis": "at 65° to its shortest bond (to F)", "isotope": "209Bi", "quadrupole_coupling_size_MHz": 87.5, "highest_NQR_line_MHz": 13.6}, "Bi2": {"Vzz_1e21_V_per_m2": 12.8, "asymmetry": 0.53, "Vzz_axis": "at 56° to its shortest bond (to F)", "isotope": "209Bi", "quadrupole_coupling_size_MHz": 130, "highest_NQR_line_MHz": 21.2}, "Bi3": {"Vzz_1e21_V_per_m2": 14.8, "asymmetry": 0.53, "Vzz_axis": "at 57° to its shortest bond (to F)", "isotope": "209Bi", "quadrupole_coupling_size_MHz": 151, "highest_NQR_line_MHz": 24.6}, "Bi4": {"Vzz_1e21_V_per_m2": -8.73, "asymmetry": 0.96, "Vzz_axis": "at 44° to its shortest bond (to F)", "isotope": "209Bi", "quadrupole_coupling_size_MHz": 89.1, "highest_NQR_line_MHz": 13.7}, "Bi5": {"Vzz_1e21_V_per_m2": 12.8, "asymmetry": 0.49, "Vzz_axis": "at 60° to its shortest bond (to F)", "isotope": "209Bi", "quadrupole_coupling_size_MHz": 131, "highest_NQR_line_MHz": 21.4}, "Bi6": {"Vzz_1e21_V_per_m2": 15.4, "asymmetry": 0.43, "Vzz_axis": "at 62° to its shortest bond (to F)", "isotope": "209Bi", "quadrupole_coupling_size_MHz": 157, "highest_NQR_line_MHz": 25.8}, "F1": {"Vzz_1e21_V_per_m2": 3.86, "asymmetry": 0.37}, "F2": {"Vzz_1e21_V_per_m2": 4.81, "asymmetry": 0.46}, "F3": {"Vzz_1e21_V_per_m2": 3.68, "asymmetry": 0.11}, "F4": {"Vzz_1e21_V_per_m2": 4.11, "asymmetry": 0.1}, "F5": {"Vzz_1e21_V_per_m2": 4.78, "asymmetry": 0.46}, "F6": {"Vzz_1e21_V_per_m2": 3.8, "asymmetry": 0.36}, "F7": {"Vzz_1e21_V_per_m2": -0.69, "asymmetry": 0.56}, "F8": {"Vzz_1e21_V_per_m2": 3.43, "asymmetry": 0.19}, "F9": {"Vzz_1e21_V_per_m2": -2.35, "asymmetry": 0.87}, "F10": {"Vzz_1e21_V_per_m2": 3.49, "asymmetry": 0.34}, "F11": {"Vzz_1e21_V_per_m2": 1.32, "asymmetry": 0.08}, "F12": {"Vzz_1e21_V_per_m2": 2.76, "asymmetry": 0.45}, "F13": {"Vzz_1e21_V_per_m2": 2.61, "asymmetry": 0.8}, "F14": {"Vzz_1e21_V_per_m2": 3.4, "asymmetry": 0.07}, "F15": {"Vzz_1e21_V_per_m2": -0.68, "asymmetry": 0.31}, "F16": {"Vzz_1e21_V_per_m2": 3.68, "asymmetry": 0.46}, "F17": {"Vzz_1e21_V_per_m2": 3.71, "asymmetry": 0.16}, "F18": {"Vzz_1e21_V_per_m2": 5.88, "asymmetry": 0.4}, "F19": {"Vzz_1e21_V_per_m2": 5.6, "asymmetry": 0.36}, "F20": {"Vzz_1e21_V_per_m2": 3.14, "asymmetry": 0.17}, "F21": {"Vzz_1e21_V_per_m2": 5.41, "asymmetry": 0.52}, "F22": {"Vzz_1e21_V_per_m2": 4.96, "asymmetry": 0.43}, "F23": {"Vzz_1e21_V_per_m2": -2.4, "asymmetry": 0.89}, "F24": {"Vzz_1e21_V_per_m2": 5.08, "asymmetry": 0.37}, "F25": {"Vzz_1e21_V_per_m2": 3.66, "asymmetry": 0.38}, "F26": {"Vzz_1e21_V_per_m2": 5.33, "asymmetry": 0.42}, "F27": {"Vzz_1e21_V_per_m2": -2.78, "asymmetry": 0.72}, "F28": {"Vzz_1e21_V_per_m2": -2.64, "asymmetry": 0.73}, "F29": {"Vzz_1e21_V_per_m2": 4.68, "asymmetry": 0.32}, "F30": {"Vzz_1e21_V_per_m2": 2.86, "asymmetry": 0.66}, "F31": {"Vzz_1e21_V_per_m2": 4.22, "asymmetry": 0.63}, "F32": {"Vzz_1e21_V_per_m2": 5.24, "asymmetry": 0.51}, "F33": {"Vzz_1e21_V_per_m2": 4.95, "asymmetry": 0.26}, "F34": {"Vzz_1e21_V_per_m2": 2.57, "asymmetry": 0.88}}}, "structure": {"cell": {"a": 9.132, "b": 9.16, "c": 9.196, "alpha": 73.14, "beta": 73.11, "gamma": 73.37}, "sites": [["Sr", "1a", 0, 0, 0], ["Sr", "1a", 0.037, 0.6392, 0.7886], ["Sr", "1a", 0.2024, 0.9529, 0.3564], ["Sr", "1a", 0.2507, 0.5943, 0.1528], ["Sr", "1a", 0.3541, 0.2056, 0.9459], ["Sr", "1a", 0.4025, 0.8556, 0.7461], ["Sr", "1a", 0.5619, 0.164, 0.3181], ["Sr", "1a", 0.6062, 0.8034, 0.0972], ["Bi", "1a", 0.1214, 0.2823, 0.5968], ["Bi", "1a", 0.4547, 0.518, 0.5078], ["Bi", "1a", 0.6846, 0.4419, 0.8925], ["Bi", "1a", 0.7668, 0.0756, 0.6662], ["Bi", "1a", 0.8456, 0.7456, 0.4344], ["Bi", "1a", 0.9212, 0.3533, 0.2134], ["F", "1a", 0.0178, 0.0651, 0.7002], ["F", "1a", 0.0573, 0.5637, 0.5215], ["F", "1a", 0.0555, 0.8257, 0.257], ["F", "1a", 0.0958, 0.1494, 0.1238], ["F", "1a", 0.1137, 0.2509, 0.3522], ["F", "1a", 0.1391, 0.4411, 0.0287], ["F", "1a", 0.1657, 0.7585, 0.9145], ["F", "1a", 0.2288, 0.1116, 0.7997], ["F", "1a", 0.2592, 0.4149, 0.7127], ["F", "1a", 0.2799, 0.74, 0.5923], ["F", "1a", 0.305, 0.9023, 0.0463], ["F", "1a", 0.3272, 0.0605, 0.5087], ["F", "1a", 0.3374, 0.391, 0.3921], ["F", "1a", 0.3766, 0.6961, 0.298], ["F", "1a", 0.4416, 0.0402, 0.1879], ["F", "1a", 0.4623, 0.3607, 0.075], ["F", "1a", 0.5093, 0.651, 0.9736], ["F", "1a", 0.5063, 0.5343, 0.7397], ["F", "1a", 0.5467, 0.2412, 0.5927], ["F", "1a", 0.5549, 0.9789, 0.8398], ["F", "1a", 0.6181, 0.6925, 0.4083], ["F", "1a", 0.638, 0.4297, 0.298], ["F", "1a", 0.6417, 0.9412, 0.5392], ["F", "1a", 0.6633, 0.2001, 0.8665], ["F", "1a", 0.7617, 0.9227, 0.2134], ["F", "1a", 0.7678, 0.6544, 0.7141], ["F", "1a", 0.7901, 0.2387, 0.095], ["F", "1a", 0.8118, 0.56, 0.0147], ["F", "1a", 0.843, 0.1342, 0.385], ["F", "1a", 0.8438, 0.8749, 0.894], ["F", "1a", 0.8463, 0.3306, 0.5806], ["F", "1a", 0.9505, 0.5832, 0.2598], ["F", "1a", 0.9672, 0.3544, 0.8208], ["F", "1a", 0.9643, 0.8605, 0.5606]], "relaxed_in": "r²SCAN", "starting_structure": "a guess, made by putting other elements into another crystal's structure, and relaxing or resizing it with learned potentials"}, "ground_state": {"method": "r²SCAN", "program": "dft", "energy_above_hull_meV_per_atom": 0, "magnetic_order": "none"}, "notes_on_the_results": {"notes": ["By Löwdin's projections, Bi3's p orbital along the axis of Vzz holds 0.39 electrons, and the two across it 0.42 each on average; Bi5's p orbital along the axis of Vzz holds 0.39 electrons, and the two across it 0.42 each on average; Bi6's p orbital along the axis of Vzz holds 0.39 electrons, and the two across it 0.42 each on average. These counts move charge from anions to cations, so they compare only between sites with like neighbours, and to about 0.03 electron. In our tests an imbalance of under 0.2 electron followed the gradient poorly.", "Where the asymmetry is near 1, Vzz's sign and axis say little.", "The remaining notes are on the crystal's structure and ground state.", "The ground state's band edges weren't searched for again with spin–orbit coupling, so its gap with that may be too wide."]}, "run_times": {"this_property": ["r²SCAN single point with electric field gradients (48 atoms, 4×4×4 k-mesh, 800 eV cutoff): 2.9 min on 16 vCPUs (AMD EPYC).", "r²SCAN single point (48 atoms, 4×4×4 k-mesh): 1.9 min on 16 vCPUs (AMD EPYC).", "Together these used 77 vCPU-minutes."]}}